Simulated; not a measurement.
{"formula": "Li3CmS3", "space_group": "R-3", "property": "relaxed structure and formation energy", "method": {"name": "r²SCAN", "program": "dft", "known_error": "On compounds of Pa to Cm in our tests, with or without rVV10, it missed over 50 measured formation enthalpies by 0.07 to 0.08 eV per atom and 147 volumes by 2.2% on average."}, "notes": ["DFT took every step of the relaxation. No distortion of lower symmetry was looked for, except any that an order of spins or orbitals brings, so the crystal may be unstable against one.", "The values with spin–orbit coupling rest on a further run, with no atom moved and the spins started along c. All the others leave it out. With Pa to Cm we haven't tested the coupling's effect on the formation energy against measurement, and it can differ much between functionals and between programs.", "The hull is built from a list of measured and predicted phases of these elements, in the same method. Most of those were relaxed by a learned potential and then loosely by DFT, which in a few left the potential's cell as it was.", "In our tests the cohesive energies of Th to Cm missed by up to 1 eV per atom.", "The density takes Cm's mass number as 247.", "Our list of phases has no other structure of this formula, so none was compared.", "Nearly all the compounds of Cm from which the hull is built are copies of like elements' compounds, so a missing competing phase is likelier than usual.", "Curium has no stable isotope, so this crystal is radioactive.", "The gap in r²SCAN is typically 20 to 30% too narrow, by our tests.", "With spin–orbit coupling a gap in r²SCAN is usually too narrow, so it needn't be nearer the real one than the gap without.", "r²SCAN can choose the wrong magnetic order, or give one to a crystal that really has none."], "structure": {"cell": {"a": 7.04, "c": 19.613}, "sites": [["Li", "18f", 0.0101, 0.3062, 0.1223], ["Cm", "6c", 0, 0, 0.3335], ["S", "18f", 0.0041, 0.3641, 0.915]], "relaxed_in": "r²SCAN", "before_relaxation": {"source": "a guess, made by putting other elements into another crystal's structure, with its cell estimated from like compounds, by learned potentials and a fit to DFT's volumes", "space_group": "R-3", "cell": {"a": 7.071, "c": 19.651}, "sites": [["Li", "18f", 0.0094, 0.3067, 0.122], ["Cm", "6c", 0, 0, 0.3335], ["S", "18f", 0.0039, 0.3638, 0.9151]]}}, "values": {"formation_energy_eV_per_atom": -1.773, "energy_above_hull_meV_per_atom": 12, "cohesive_energy_eV_per_atom": 4.26, "band_gap_eV": 3.15, "gap_is_direct": false, "least_direct_gap_eV": 3.31, "density_g_per_cm3": 4.31, "volume_Å3_per_atom": 20.04, "magnetic_order": "antiferromagnetic", "kind_of_order_is_decided_in_this_method": true, "net_moment_μB_per_formula_unit": 0.0, "formation_energy_with_spin_orbit_eV_per_atom": -1.766, "band_gap_with_spin_orbit_eV": 2.83, "dimensions_of_bonding": 3, "is_polar": false, "nearest_neighbours_Å": {"Li–S": 2.44, "Cm–S": 2.79}, "neighbours": {"Li": "4 S (1 at 2.44, 2 at 2.48 and 1 at 2.51 Å) [LiS₄ tetrahedron, angles 101 to 126°]", "Cm": "6 S (3 at 2.79 and 3 at 2.82 Å) [CmS₆ octahedron, angles 87 to 97°]", "S": "4 Li (1 at 2.44, 2 at 2.48 and 1 at 2.51 Å) and 2 Cm at 2.79 and 2.82 Å"}, "shortest_distances_of_other_pairs_Å": {"Li–Li": 2.86, "Li–Cm": 3.4}, "lowest_mixture_of_other_formulas": [{"formula": "LiCmS2", "space_group": "R-3m", "share_of_atoms": 0.571, "formation_energy_eV_per_atom": -1.991, "structure_is_by_analogy": true}, {"formula": "Li2S", "space_group": "Fm-3m", "share_of_atoms": 0.429, "formation_energy_eV_per_atom": -1.511, "structure_is_from": "the Materials Project"}], "energy_above_that_mixture_meV_per_atom": 12}, "notes_on_the_results": {"notes": ["Through its 4 S, Li shares edges with 3 Li and 2 Cm, and corners with 6 Li (Li–S–Li 96 to 122°) and 4 Cm. Through its 6 S, Cm shares edges with 6 Li and 3 Cm, and corners with 12 Li.", "The formation energy is relative to bcc Li, antiferromagnetic distorted double hcp Cm and orthorhombic S₈.", "The relaxed crystal is itself among the listed phases, one built by analogy with a form of Li₃SmS₃.", "The band gap is indirect, from Γ to the zone-boundary point k = (0, 0.5, 1). The least direct gap lies at Γ. Here k is in the reciprocal axes of the conventional cell."]}, "run_times": {"relaxation_and_ground_state": ["r²SCAN single point, 6 runs (spin-polarised): from 20 s (14 atoms, 25 k-points, light settings) to 38 s (14 atoms, 50 k-points) on 4 vCPUs (Intel Xeon), summing to 2.6 min.", "r²SCAN single point, 6 runs (spin-polarised): from 11 s (28 atoms, 16 k-points, light settings) to 42 s (14 atoms, 162 k-points) on 16 vCPUs (Intel Xeon), summing to 2.1 min.", "r²SCAN relaxation (14 atoms, 50 k-points, spin-polarised, 5 steps): 16 s on 16 vCPUs (AMD EPYC).", "r²SCAN single point with band energies, 2 runs (14 atoms, 162 k-points, spin-polarised): 47 s (bands at 11 k-points) and 61 s (bands at 41 k-points) on 16 vCPUs (Intel Xeon).", "r²SCAN single point with band energies (14 atoms, 25 k-points, bands at 11 k-points, spin-polarised): 56 s on 4 vCPUs (Intel Xeon).", "r²SCAN+SOC single point with band energies, 2 runs (14 atoms, 25 k-points): 35 s (bands at 11 k-points) and 4.4 min (with a search for the band edges over many further k-points) on 16 vCPUs (Intel Xeon).", "Together these used 2.7 vCPU-hours."]}}